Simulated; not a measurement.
{"material": "amorphous Sc₀.₇Hf₀.₃O₁.₆₅ on monolayer WS₂", "family": "amorphous insulators on monolayer channels", "design": {"channel": "WS2", "host": "Sc", "guest": "Hf", "share": 0.3, "nitrogen": 0}, "what": "one periodic stack of amorphous Sc₀.₇Hf₀.₃O₁.₆₅ and monolayer WS₂, with two interfaces", "formula": "Hf13Sc30W12H8O75S24", "method": "A stack is periodic, with one perfect trigonal prismatic sheet of 12 formula units between the two faces of a film of the insulator. The film was melted and quenched alone by the learned potential PET-MAD, with every mass set to 25 u, and four hydrogens on each face, which extra anions balance (two H₂O in an oxide). Restraints kept it within 21 Å, the anions apart, and each hydrogen on an anion near its face. That potential, with D3's dispersion, laid the sheet on the film and set the stack's height. Then r²SCAN+rVV10 relaxed its atoms for up to about eight steps at Γ, and r²SCAN at one other k-point lined up the sheet and the film's middle by the potentials at their atoms. The insulator's edges are medians over 6 cells of the glass alone, which PET-MAD quenched and r²SCAN relaxed. They are from PBE0 with 1/ε∞ of exact exchange, in one snapshot of PET-MAD's zero-point and 300 K vibrations. The sheet is cut from the 2H crystal, as r²SCAN+rVV10 relaxes that. Its edges are the free sheet's in HSE06, each moved as spin–orbit coupling moves r²SCAN's. The code is our DFT code, but for the crystal, the spin–orbit shifts and the glass's ε∞, which are VASP's.", "check_against_measurements": {"summary": "This method failed its check, against 20 barriers for holes by photoemission on MoS₂ and WS₂ of one or more layers. A change of insulator was 1.31 eV off (root mean square), where 0.5 was allowed and predicting no change gives 1.28. The values were 1.0 eV off, and the worst, one each of TiO₂ and ZnO, 2.5 eV. Three changes of channel on silica were 0.95 eV off, against 0.57. Six conduction edges by internal photoemission were from 0.4 eV too low to 1.4 eV too high. These figures are from before hydrogen was tethered to the anions in the melt. The channel's gap, which the barrier for electrons subtracts, is unchecked, as are the density, the permittivity and the bonds.", "properties": {}}, "caveats": ["The barriers rest on the dipoles of the film's faces, which the potential and the assumed amount of hydrogen set, and the standard errors leave that out. The potential feels no long-range field, and nothing keeps a film unpolarised. So a stack's barriers are for the film's middle, between faces whose own can differ by 2 eV. An insulator that is grown on a sheet may meet it quite differently, and its screening of the sheet's gap isn't included.", "A stack has a gap if r²SCAN gives it over 0.3 eV at its one k-point. The others are averaged in, and the mean is unsound if they are the majority.", "By our own rule, a cell is partly crystallised if its cations' strongest Bragg peak is over half a perfect crystal's. Glassy ones have 0.15 to 0.4 of it, and some lie between.", "The hybrid's gaps of these glasses can miss those of real films by about 2 eV either way. Silica's is 9.9 eV against a measured 8.9 (Afanas'ev and Stesmans, 2000).", "The quick quench leaves defects in some films, such as molecules of water, or silicon with under four anions."], "this_stack": {"electron_barrier_ev": 2.396, "hole_barrier_ev": 1.484, "r2scan_gap_at_one_k_point_ev": 2.468}, "mean_of_all_stacks": {"electron_barrier_ev": 2.224, "hole_barrier_ev": 1.654, "percent_with_a_gap": 100.0}, "partly_crystallised": false, "strongest_bragg_peak_of_the_cations": 0.329, "closest_pair_across_without_hydrogen": {"atoms": "S–O", "angstrom": 3.09}, "hydrogens_on_no_anion": 0, "oxygens_with_two_or_more_hydrogens": 0, "quench_ps": 14.7, "structure_from_learned_potential": {"lattice_angstrom": [[10.97, 0.0, 0.0], [-5.485, 9.5, 0.0], [0.0, 0.0, 23.816]], "sites_fractional": [["W", 0.1912, 0.6707, 0.0691], ["S", 0.8594, 0.3393, 0.0021], ["S", 0.8563, 0.3355, 0.1332], ["W", 0.3576, 0.0037, 0.0685], ["S", 0.0248, 0.6709, 0.0034], ["S", 0.0242, 0.6709, 0.1347], ["W", 0.1908, 0.1703, 0.0689], ["S", 0.8578, 0.8355, 0.0025], ["S", 0.8585, 0.8396, 0.134], ["W", 0.3565, 0.5028, 0.0696], ["S", 0.0264, 0.1718, 0.0021], ["S", 0.0232, 0.1702, 0.1337], ["W", 0.5226, 0.8361, 0.0677], ["S", 0.1918, 0.5045, 0.0033], ["S", 0.1895, 0.5031, 0.1346], ["W", 0.5242, 0.3371, 0.0687], ["S", 0.1909, 0.0039, 0.0031], ["S", 0.1916, 0.0042, 0.1344], ["W", 0.6921, 0.6705, 0.0691], ["S", 0.3575, 0.3376, 0.0036], ["S", 0.3577, 0.3361, 0.1349], ["W", 0.8606, 0.0042, 0.0667], ["S", 0.5241, 0.6684, 0.0045], ["S", 0.5248, 0.6722, 0.1344], ["W", 0.6912, 0.1721, 0.0663], ["S", 0.3566, 0.8368, 0.0027], ["S", 0.3591, 0.8389, 0.1343], ["W", 0.8577, 0.5042, 0.0686], ["S", 0.5226, 0.1706, 0.0021], ["S", 0.5264, 0.1703, 0.133], ["W", 0.0246, 0.8374, 0.0688], ["S", 0.6908, 0.5038, 0.0034], ["S", 0.6906, 0.5031, 0.1344], ["W", 0.0247, 0.3372, 0.0682], ["S", 0.6905, 0.0024, 0.0015], ["S", 0.6936, 0.0059, 0.1291], ["O", 0.5843, 0.6896, 0.4402], ["Hf", 0.4584, 0.7808, 0.8099], ["O", 0.1985, 0.7281, 0.5812], ["O", 0.3524, 0.8002, 0.4229], ["Sc", 0.2512, 0.6538, 0.3573], ["O", 0.2951, 0.4277, 0.7573], ["O", 0.0478, 0.9727, 0.612], ["Sc", 0.1441, 0.746, 0.786], ["O", 0.8114, 0.8602, 0.3655], ["Sc", 0.4628, 0.5761, 0.6829], ["Sc", 0.7894, 0.8123, 0.4605], ["O", 0.6067, 0.0835, 0.4622], ["Hf", 0.6506, 0.916, 0.6984], ["O", 0.3551, 0.3, 0.3725], ["O", 0.4995, 0.9734, 0.69], ["Sc", 0.8329, 0.2808, 0.6152], ["O", 0.5536, 0.7268, 0.7479], ["O", 0.2859, 0.8098, 0.2932], ["Hf", 0.5124, 0.1654, 0.5112], ["O", 0.2728, 0.5567, 0.5198], ["O", 0.7336, 0.3176, 0.3698], ["O", 0.4663, 0.2436, 0.5808], ["O", 0.8237, 0.8964, 0.6732], ["O", 0.421, 0.4311, 0.4712], ["Sc", 0.3025, 0.1697, 0.3082], ["O", 0.9513, 0.3176, 0.4157], ["Hf", 0.4882, 0.0899, 0.7804], ["O", 0.3179, 0.9441, 0.5037], ["Sc", 0.5525, 0.8513, 0.42], ["O", 0.9485, 0.7302, 0.6617], ["O", 0.8243, 0.9197, 0.5453], ["O", 0.0254, 0.4379, 0.5775], ["O", 0.502, 0.7305, 0.8799], ["O", 0.7048, 0.2435, 0.7866], ["Sc", 0.1569, 0.9099, 0.5567], ["O", 0.6907, 0.6409, 0.5373], ["O", 0.7554, 0.9779, 0.4473], ["O", 0.9499, 0.4453, 0.6782], ["O", 0.0724, 0.1577, 0.4093], ["Sc", 0.3371, 0.2561, 0.7478], ["O", 0.6718, 0.7368, 0.2718], ["Sc", 0.5528, 0.3047, 0.3949], ["O", 0.3868, 0.1067, 0.249], ["Sc", 0.7606, 0.1587, 0.3966], ["O", 0.0713, 0.4925, 0.3258], ["O", 0.4357, 0.0965, 0.3563], ["Sc", 0.3061, 0.7504, 0.5082], ["O", 0.7922, 0.4618, 0.5826], ["Sc", 0.9987, 0.5975, 0.613], ["O", 0.1963, 0.7674, 0.7068], ["O", 0.7431, 0.5508, 0.7579], ["Hf", 0.005, 0.0308, 0.3452], ["O", 0.3545, 0.8993, 0.815], ["O", 0.1379, 0.1985, 0.2976], ["O", 0.2552, 0.5552, 0.6667], ["O", 0.6461, 0.3569, 0.4773], ["Hf", 0.4817, 0.5957, 0.5204], ["Sc", 0.3338, 0.7892, 0.6489], ["O", 0.5105, 0.8079, 0.5157], ["O", 0.5992, 0.4893, 0.356], ["O", 0.9601, 0.7304, 0.5497], ["Hf", 0.4878, 0.1259, 0.6439], ["O", 0.8747, 0.1185, 0.3277], ["O", 0.6097, 0.9873, 0.2442], ["Sc", 0.2079, 0.43, 0.5946], ["Hf", 0.1234, 0.4766, 0.7368], ["O", 0.8268, 0.6608, 0.4302], ["Sc", 0.2445, 0.2319, 0.4575], ["O", 0.97, 0.5262, 0.4713], ["Sc", 0.0877, 0.785, 0.3086], ["O", 0.7919, 0.1183, 0.6703], ["Sc", 0.0858, 0.3265, 0.3537], ["O", 0.4624, 0.69, 0.3427], ["O", 0.2917, 0.9661, 0.6236], ["O", 0.5966, 0.9795, 0.3507], ["O", 0.0275, 0.8337, 0.7649], ["O", 0.8641, 0.9866, 0.7751], ["O", 0.4306, 0.2156, 0.8114], ["O", 0.1177, 0.7274, 0.3838], ["O", 0.1429, 0.1063, 0.7229], ["O", 0.1219, 0.0414, 0.5056], ["Hf", 0.8128, 0.5474, 0.5012], ["O", 0.2607, 0.6322, 0.7909], ["Sc", 0.2892, 0.9531, 0.4151], ["O", 0.3829, 0.1594, 0.4507], ["Sc", 0.7639, 0.6644, 0.3386], ["Sc", 0.5918, 0.4371, 0.6212], ["Sc", 0.1434, 0.9348, 0.6896], ["O", 0.1513, 0.2917, 0.5204], ["O", 0.4263, 0.497, 0.5951], ["Hf", 0.8013, 0.4178, 0.7404], ["O", 0.9946, 0.5332, 0.7801], ["Sc", 0.8319, 0.7408, 0.7301], ["O", 0.1624, 0.9807, 0.3539], ["Sc", 0.9314, 0.5016, 0.3797], ["Hf", 0.4535, 0.9976, 0.2885], ["O", 0.6074, 0.1063, 0.5781], ["Sc", 0.8225, 0.1443, 0.8054], ["Sc", 0.0338, 0.386, 0.4945], ["O", 0.9962, 0.2737, 0.7546], ["O", 0.3731, 0.0995, 0.7162], ["O", 0.518, 0.7763, 0.6422], ["O", 0.9833, 0.8892, 0.2739], ["Sc", 0.7146, 0.9355, 0.3028], ["Sc", 0.4412, 0.5092, 0.3916], ["O", 0.6758, 0.633, 0.6545], ["O", 0.8999, 0.6135, 0.3145], ["O", 0.077, 0.2363, 0.6281], ["Hf", 0.8331, 0.7791, 0.6039], ["O", 0.8779, 0.1893, 0.5405], ["O", 0.2447, 0.4818, 0.3967], ["O", 0.8635, 0.1707, 0.8827], ["Sc", 0.6935, 0.0112, 0.5254], ["O", 0.664, 0.3066, 0.671], ["O", 0.4586, 0.3849, 0.6868], ["O", 0.618, 0.9783, 0.7845], ["Hf", 0.0177, 0.1066, 0.5584], ["Sc", 0.9787, 0.1191, 0.6974], ["H", 0.9494, 0.8791, 0.2359], ["H", 0.5103, 0.6909, 0.308], ["H", 0.6317, 0.0005, 0.2042], ["H", 0.6449, 0.6998, 0.2343], ["H", 0.8669, 0.2352, 0.9107], ["H", 0.9474, 0.9854, 0.7883], ["H", 0.323, 0.4726, 0.7935], ["H", 0.5182, 0.7062, 0.9168]]}, "structure_after_r2scan": {"lattice_angstrom": [[10.97, 0.0, 0.0], [-5.485, 9.5, 0.0], [0.0, 0.0, 23.816]], "sites_fractional": [["W", 0.2395, 0.6574, 0.0657], ["S", 0.907, 0.3259, 0.0005], ["S", 0.9059, 0.3236, 0.1315], ["W", 0.4059, 0.991, 0.0656], ["S", 0.073, 0.6572, 0.9997], ["S", 0.0733, 0.6582, 0.1318], ["W", 0.2395, 0.1574, 0.0655], ["S", 0.9064, 0.8236, 0.9993], ["S", 0.9068, 0.8247, 0.1311], ["W", 0.4057, 0.4901, 0.0656], ["S", 0.0737, 0.1582, 0.9992], ["S", 0.0729, 0.157, 0.1314], ["W", 0.5726, 0.8243, 0.0653], ["S", 0.2397, 0.4909, 0.9996], ["S", 0.2395, 0.4906, 0.1317], ["W", 0.5729, 0.3245, 0.0656], ["S", 0.2398, 0.9911, 0.9994], ["S", 0.2389, 0.9904, 0.1314], ["W", 0.7401, 0.6573, 0.0656], ["S", 0.4063, 0.3241, 0.9996], ["S", 0.4059, 0.3237, 0.1317], ["W", 0.9073, 0.9912, 0.0647], ["S", 0.5732, 0.657, 0.0002], ["S", 0.5727, 0.6575, 0.1312], ["W", 0.7395, 0.1576, 0.065], ["S", 0.4057, 0.8244, 0.9997], ["S", 0.4056, 0.824, 0.1314], ["W", 0.9062, 0.4914, 0.0661], ["S", 0.5726, 0.1577, 0.9994], ["S", 0.5731, 0.158, 0.1311], ["W", 0.0734, 0.8243, 0.0653], ["S", 0.7399, 0.4908, 0.9998], ["S", 0.7394, 0.491, 0.1319], ["W", 0.0734, 0.3241, 0.0657], ["S", 0.7392, 0.9904, 0.999], ["S", 0.7416, 0.991, 0.1301], ["O", 0.5706, 0.6945, 0.4408], ["Hf", 0.441, 0.7826, 0.811], ["O", 0.1833, 0.7312, 0.5815], ["O", 0.3412, 0.8052, 0.4233], ["Sc", 0.2399, 0.6589, 0.3564], ["O", 0.2748, 0.4272, 0.7584], ["O", 0.0331, 0.9766, 0.613], ["Sc", 0.1271, 0.7478, 0.7872], ["O", 0.7967, 0.8678, 0.3662], ["Sc", 0.4478, 0.5792, 0.6835], ["Sc", 0.7759, 0.8183, 0.4624], ["O", 0.5918, 0.0877, 0.4626], ["Hf", 0.6342, 0.9194, 0.6999], ["O", 0.3419, 0.3035, 0.3739], ["O", 0.4818, 0.9758, 0.6932], ["Sc", 0.8189, 0.2854, 0.6159], ["O", 0.5349, 0.7288, 0.7491], ["O", 0.2756, 0.8192, 0.2938], ["Hf", 0.4968, 0.1683, 0.5126], ["O", 0.2582, 0.5601, 0.5203], ["O", 0.721, 0.3229, 0.3714], ["O", 0.4504, 0.2455, 0.5824], ["O", 0.8079, 0.8997, 0.6743], ["O", 0.4071, 0.4353, 0.4722], ["Sc", 0.2923, 0.1741, 0.3096], ["O", 0.9402, 0.3234, 0.4155], ["Hf", 0.4716, 0.0909, 0.7812], ["O", 0.3047, 0.9484, 0.5048], ["Sc", 0.5411, 0.857, 0.4194], ["O", 0.9336, 0.7349, 0.6627], ["O", 0.8092, 0.9245, 0.5463], ["O", 0.0104, 0.4425, 0.5781], ["O", 0.478, 0.7288, 0.8834], ["O", 0.6885, 0.2454, 0.7877], ["Sc", 0.1424, 0.9131, 0.5577], ["O", 0.677, 0.6471, 0.5376], ["O", 0.7413, 0.9829, 0.4483], ["O", 0.9345, 0.4489, 0.6791], ["O", 0.0594, 0.1631, 0.4103], ["Sc", 0.3207, 0.2582, 0.7498], ["O", 0.6714, 0.7455, 0.2711], ["Sc", 0.5395, 0.3092, 0.3965], ["O", 0.3809, 0.1155, 0.249], ["Sc", 0.7487, 0.1641, 0.3973], ["O", 0.0593, 0.4985, 0.3253], ["O", 0.4235, 0.1013, 0.3565], ["Sc", 0.2925, 0.7541, 0.5083], ["O", 0.7776, 0.4658, 0.5841], ["Sc", 0.9846, 0.602, 0.6144], ["O", 0.1774, 0.7661, 0.7074], ["O", 0.7274, 0.5523, 0.7583], ["Hf", 0.9934, 0.0362, 0.3466], ["O", 0.337, 0.9, 0.8155], ["O", 0.127, 0.2027, 0.2988], ["O", 0.2404, 0.5588, 0.6676], ["O", 0.6303, 0.361, 0.4792], ["Hf", 0.4674, 0.6, 0.5213], ["Sc", 0.317, 0.7914, 0.6501], ["O", 0.4962, 0.8112, 0.5166], ["O", 0.5858, 0.4929, 0.3574], ["O", 0.9449, 0.7338, 0.5506], ["Hf", 0.4722, 0.1274, 0.6452], ["O", 0.8641, 0.1247, 0.3278], ["O", 0.6001, 0.9926, 0.242], ["Sc", 0.1928, 0.4344, 0.5953], ["Hf", 0.1068, 0.4796, 0.7374], ["O", 0.8144, 0.6681, 0.4314], ["Sc", 0.2306, 0.2354, 0.4587], ["O", 0.9519, 0.5276, 0.472], ["Sc", 0.0758, 0.7906, 0.3103], ["O", 0.7743, 0.1216, 0.6716], ["Sc", 0.0732, 0.3311, 0.3527], ["O", 0.4532, 0.6959, 0.3422], ["O", 0.2764, 0.9676, 0.6249], ["O", 0.587, 0.9863, 0.3498], ["O", 0.0125, 0.8371, 0.7658], ["O", 0.8462, 0.9882, 0.776], ["O", 0.4127, 0.2147, 0.8132], ["O", 0.1063, 0.7307, 0.3852], ["O", 0.1263, 0.1094, 0.7236], ["O", 0.1072, 0.0454, 0.5068], ["Hf", 0.7971, 0.5513, 0.5025], ["O", 0.2446, 0.6337, 0.7919], ["Sc", 0.2786, 0.9574, 0.4155], ["O", 0.3693, 0.1627, 0.4513], ["Sc", 0.7509, 0.6691, 0.3425], ["Sc", 0.5762, 0.4379, 0.6235], ["Sc", 0.1286, 0.9391, 0.6906], ["O", 0.136, 0.2957, 0.5214], ["O", 0.4115, 0.5014, 0.5961], ["Hf", 0.7855, 0.4194, 0.7415], ["O", 0.9783, 0.5351, 0.7815], ["Sc", 0.817, 0.7436, 0.7308], ["O", 0.1501, 0.9849, 0.3554], ["Sc", 0.9198, 0.5063, 0.3806], ["Hf", 0.4449, 0.0051, 0.2885], ["O", 0.5914, 0.1081, 0.5793], ["Sc", 0.8059, 0.1467, 0.806], ["Sc", 0.0177, 0.3886, 0.4953], ["O", 0.9771, 0.2764, 0.7552], ["O", 0.3573, 0.1043, 0.7171], ["O", 0.5032, 0.7814, 0.6433], ["O", 0.9751, 0.8959, 0.275], ["Sc", 0.7058, 0.9426, 0.3022], ["Sc", 0.4277, 0.5134, 0.3926], ["O", 0.6606, 0.6368, 0.6551], ["O", 0.8875, 0.6203, 0.3164], ["O", 0.0588, 0.2408, 0.6292], ["Hf", 0.8179, 0.7833, 0.605], ["O", 0.8626, 0.1933, 0.5409], ["O", 0.2327, 0.4874, 0.3957], ["O", 0.852, 0.1701, 0.8837], ["Sc", 0.6769, 0.0145, 0.5265], ["O", 0.6474, 0.3089, 0.672], ["O", 0.4438, 0.3895, 0.6888], ["O", 0.6014, 0.9795, 0.7865], ["Hf", 0.0029, 0.1108, 0.5594], ["Sc", 0.9618, 0.1221, 0.6982], ["H", 0.9004, 0.849, 0.248], ["H", 0.5016, 0.6956, 0.3079], ["H", 0.6233, 0.0112, 0.2029], ["H", 0.6358, 0.7004, 0.2353], ["H", 0.8865, 0.2504, 0.9079], ["H", 0.9314, 0.9909, 0.7891], ["H", 0.3034, 0.4735, 0.7943], ["H", 0.5492, 0.7174, 0.902]]}, "definitions": "The barrier for holes is the channel's valence edge less the insulator's, and that for electrons is the insulator's conduction edge less the channel's. By our own rule, the glass's valence edge passes over one filled level for every 20 anions, which in oxides usually puts it 0.2 to 0.7 eV under the highest, and with nitrogen can put it further. Its conduction edge passes over up to as many empty levels that are spread over fewer than ten atoms.", "run_times": ["r²SCAN and HSE06 on the channel in our DFT code, 2 runs (3 to 12 atoms): 22 to 28 s each on 16 vCPUs (AMD EPYC, Intel Xeon).", "melt, quench and vibrations of the glass with PET-MAD, 6 runs (106 atoms): 2,144 to 2,496 s each on 4 vCPUs (AMD EPYC).", "r²SCAN relaxation of the glass in our DFT code, 6 runs (106 atoms): 123 to 432 s each on 16 vCPUs (AMD EPYC).", "levels of the glass in our DFT code, once with HSE06 and twice with dielectric-dependent PBE0, 6 runs (106 atoms): 331 to 593 s each on 16 vCPUs (AMD EPYC).", "melt and quench of the film with PET-MAD, 16 runs (126 atoms): 1,085 to 2,797 s each on 4 vCPUs (AMD EPYC, Intel Xeon).", "relaxation of the sheet on the film with PET-MAD and D3, 16 runs (162 atoms): 327 to 798 s each on 4 vCPUs (AMD EPYC, Intel Xeon).", "r²SCAN+rVV10 relaxation of the stack in our DFT code, 16 runs (162 atoms): 75 to 151 s each on 16 vCPUs (AMD EPYC, Intel Xeon)."]}